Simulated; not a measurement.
{"formula": "CaMgVF6", "space_group": "P-31c", "property": "band gap and magnetic moments under pressure", "method": {"name": "r²SCAN+U (U = 1 eV on V), from cells of slightly less and more volume with the shape and atoms relaxed, at 0 K", "program": "dft", "known_error": "In our tests of r²SCAN on nine mostly stiff crystals without moments, the gap's dE/d ln V was on average 1.0 eV from the measured one and its dE/dP 7 meV per GPa, though a soft crystal's error per GPa can be many times that, and those tests say nothing of a magnet's slopes."}, "notes": ["The remaining notes are on the crystal's structure and ground state.", "In our tests on five chlorides and bromides, the gap in r²SCAN with a U was up to 1.5 eV too narrow. We have tested no fluoride, whose gap may be several eV too narrow.", "r²SCAN+U can choose the wrong magnetic order, or give one to a crystal that really has none."], "caution": "The crystal's structure or ground state is in some doubt; see the notes after the results.", "structure": {"cell": {"a": 5.296, "c": 9.635}, "sites": [["Ca", "2b", 0, 0, 0], ["Mg", "2c", "1/3", "2/3", 0.25], ["V", "2d", "2/3", "1/3", 0.25], ["F", "12i", 0.0139, 0.3563, 0.1379]], "relaxed_in": "r²SCAN+U (U = 1 eV on V)", "starting_structure": "a calculated one from the Alexandria database"}, "values": {"gap_slope_with_pressure_meV_per_GPa": 29.3, "gap_slope_with_log_volume_eV": -2.29, "least_direct_gap_slope_with_log_volume_eV": -2.31, "log_moment_slope_with_log_volume": 0.01, "hydrostatic_bulk_modulus_GPa": 78.2}, "ground_state": {"method": "r²SCAN+U", "program": "dft", "energy_above_hull_meV_per_atom": 31, "band_gap_eV": 2.88, "magnetic_order": "ferromagnetic", "kind_of_order_is_decided_in_this_method": false}, "notes_on_the_results": {"notes": ["With 2% less and more volume (steps of 0.02 in ln V), and the shape and atoms relaxed, in the same magnetic order, the pressure changes by +1.63 and −1.50 GPa, which is a bulk modulus of 78.2 GPa. Each 1% of volume changes a by 0.19% and c by 0.61%.", "The r²SCAN+U gap changes by +46 meV when squeezed and by −46 meV when stretched, so dE/d ln V is −2.29 eV and dE/dP is 29.3 meV per GPa.", "The least direct gap changes by +46 meV when squeezed and by −47 meV when stretched, so its dE/d ln V is −2.31 eV and its dE/dP is 29.6 meV per GPa.", "The integral of the spin density's size, which is 0.34 μB per atom, changes by −0.02% when squeezed and by +0.02% when stretched, so d ln m/d ln V is 0.01. The net moment doesn't change.", "The remaining notes are on the crystal's structure and ground state.", "The magnetic order is undecided, since the lowest states are too close to rank with confidence.", "The gap depends on the order: in r²SCAN+U and on the same k-points, another state, with opposed spins and no net moment, has a gap that is 0.13 eV wider."]}, "run_times": {"this_property": ["r²SCAN+U relaxation in a fixed cell, 5 runs (18 atoms, 196 k-points, spin-polarised): from 8 s (1 step) to 16 s (4 steps) on 16 vCPUs (AMD EPYC), summing to 58 s.", "r²SCAN+U single point with band energies, 3 runs (18 atoms, 196 k-points, bands at 32 k-points, spin-polarised): 12 to 16 s each on 16 vCPUs (AMD EPYC), summing to 41 s.", "Together these used 26 vCPU-minutes."]}}